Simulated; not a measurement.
{"formula": "CsBaTaSe4", "space_group": "P2_1/m", "property": "relaxed structure and formation energy", "method": {"name": "r²SCAN+rVV10", "program": "dft"}, "notes": ["A learned potential took the relaxation's first steps, and DFT finished it. No distortion of lower symmetry was looked for, except any that an order of spins or orbitals brings, so the crystal may be unstable against one.", "The values with spin–orbit coupling rest on a further run, with no atom moved. All the others leave it out.", "The hull is built from a list of measured and predicted phases of these elements, in the same method. Most of those were relaxed by a learned potential and then loosely by DFT, which in a few left the potential's cell as it was.", "In our tests the cohesive energies of 22 transition metals missed by 0.4 eV per atom on average, and a compound carries its elements' errors in proportion.", "A label such as Se1 counts that element's sites, in the structure's order.", "The formation energy is relative to bcc Cs, bcc Ba, bcc Ta and trigonal Se.", "Our list of phases has no other structure of this formula, so none was compared.", "The gap in r²SCAN+rVV10 is typically 20 to 30% too narrow, by our tests."], "structure": {"cell": {"a": 7.071, "b": 7.29, "c": 10.097, "beta": 109.79}, "sites": [["Cs", "2e", 0.1826, 0.25, 0.4162], ["Ba", "2e", 0.2811, 0.25, 0.9669], ["Ta", "2e", 0.6818, 0.25, 0.7985], ["Se", "2e", 0.8631, 0.25, 0.0473], ["Se", "2e", 0.9031, 0.25, 0.6654], ["Se", "4f", 0.464, 0.51, 0.747]], "relaxed_in": "r²SCAN+rVV10", "before_relaxation": {"source": "a calculated one from the Alexandria database", "space_group": "P2_1/m", "cell": {"a": 7.534, "b": 7.4, "c": 10.082, "beta": 107.43}, "sites": [["Cs", "2e", 0.2163, 0.25, 0.4306], ["Ba", "2e", 0.2668, 0.25, 0.9538], ["Ta", "2e", 0.7029, 0.25, 0.8141], ["Se", "2e", 0.8807, 0.25, 0.0568], ["Se", "2e", 0.9034, 0.25, 0.667], ["Se", "4f", 0.4968, 0.5075, 0.7683]]}}, "values": {"formation_energy_eV_per_atom": -1.559, "energy_above_hull_meV_per_atom": 0, "cohesive_energy_eV_per_atom": 4.72, "band_gap_eV": 2.39, "gap_is_direct": false, "least_direct_gap_eV": 2.5, "density_g_per_cm3": 5.2, "volume_Å3_per_atom": 34.98, "magnetic_order": "none", "formation_energy_with_spin_orbit_eV_per_atom": -1.559, "band_gap_with_spin_orbit_eV": 2.38, "least_direct_gap_with_spin_orbit_eV": 2.48, "dimensions_of_bonding": 3, "is_polar": false, "nearest_neighbours_Å": {"Ta–Se": 2.38, "Ba–Se": 3.3, "Cs–Se": 3.64}, "neighbours": {"Cs": "8 Se at 3.64 to 3.85 Å", "Ba": "9 Se at 3.30 to 3.92 Å and 1 Ta at 3.77 Å", "Ta": "4 Se (1 at 2.38, 2 at 2.39 and 1 at 2.40 Å) [TaSe₄ tetrahedron, angles 105 to 112°]", "Se1": "1 Ta at 2.40 Å, 4 Ba (1 at 3.32, 2 at 3.77 and 1 at 3.92 Å) and 1 Cs at 3.64 Å", "Se2": "1 Ta at 2.38 Å, 1 Ba at 3.30 Å and 3 Cs (1 at 3.69 and 2 at 3.74 Å)", "Se3": "1 Ta at 2.39 Å, 2 Ba at 3.34 and 3.48 Å and 2 Cs at 3.77 and 3.85 Å"}, "lowest_mixture_of_other_formulas": [{"formula": "Ba3Ta2Se8", "space_group": "P2", "share_of_atoms": 0.619, "formation_energy_eV_per_atom": -1.608, "structure_is_by_analogy": true}, {"formula": "Cs3TaSe4", "space_group": "Pnma", "share_of_atoms": 0.381, "formation_energy_eV_per_atom": -1.406, "structure_is_from": "Alexandria"}], "energy_above_that_mixture_meV_per_atom": -28}, "notes_on_the_results": {"notes": ["Through its 9 Se, Ba shares faces with 2 Ba and 1 Ta, edges with 2 Ba and 3 Ta, and corners with 4 Ba. Through its 4 Se, Ta shares a face with 1 Ba, and edges with 3 Ba. That count leaves out Cs.", "No moments survive from a start with parallel spins.", "The band gap is indirect, from the zone-boundary point k = (0.5, 0, −0.5) to Γ. The least direct gap lies at a point near k = (0.3, 0, −0.13). Here k is in the reciprocal axes of the conventional cell."], "on_the_method": {"known_error": "On compounds with a large volume per atom in our tests, it missed measured formation enthalpies by 0.06 eV per atom and volumes by 1.7% on average. Its competing phases and elements may have used any of our builds. Put on one zero, their energies agreed within 0.13 meV per atom in nine of ten, but about one magnetic run in fifty ended in another state."}}, "run_times": {"relaxation_and_ground_state": ["The learned potential PET-MAD, first guess at the structure, which DFT may not use (14 atoms): 12 s on 4 vCPUs (AMD EPYC).", "r²SCAN+rVV10 single point, 2 runs (14 atoms): 16 s (24 k-points, spin-polarised) and 16 s (90 k-points) on 16 vCPUs (Intel Xeon).", "r²SCAN+rVV10 single point (14 atoms, 12 k-points): 21 s on 4 vCPUs (Intel Xeon).", "r²SCAN+rVV10 relaxation (14 atoms, 24 k-points, 9 steps): 16 s on 16 vCPUs (Intel Xeon).", "r²SCAN+rVV10 single point with band energies, 3 runs (14 atoms, 24 k-points): from 11 s (bands at 20 k-points) to 18 s (bands at 76 k-points) on 16 vCPUs (Intel Xeon), summing to 44 s.", "r²SCAN+rVV10+SOC single point with band energies (14 atoms, 12 k-points, bands at 16 k-points): 22 s on 16 vCPUs (Intel Xeon).", "Together these used 33 vCPU-minutes."]}}